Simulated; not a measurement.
{"formula": "Rb2BiHBr6", "space_group": "Cm", "property": "Bader charges", "method": {"name": "r²SCAN+rVV10, with Bader's analysis of the density", "program": "our DFT code", "known_error": "In our tests on over 100 crystals, our DFT code's and VASP's mean charges of an element differed by 0.01 e in the median, and by about 0.3 e at most, in perchlorates, where our DFT code's match a calculation with all the electrons."}, "notes": ["Sites are numbered by element in the order of the structure's list, and are given only where an element's atoms differ by 0.05 e or more.", "A Bader charge is not an oxidation state: in a salt it's usually smaller, and in an alloy it also counts how the atoms share the space.", "Our own script averages the atoms' charges, and gives any maximum of the density on a bond between two like atoms of a non-metal or metalloid to those atoms.", "The values leave out spin–orbit coupling.", "The remaining notes are on the crystal's structure and ground state.", "Without spin–orbit coupling, the gap in r²SCAN+rVV10 of a compound of Pb, Bi or Po can be far wider than the real one, as it is in PbTe and Bi₂Te₃.", "With spin–orbit coupling a gap in r²SCAN+rVV10 is usually too narrow, so it needn't be nearer the real one than the gap without."], "values": {"mean_charges_e": {"Rb": 0.87, "Bi": 1.47, "H": 0.28, "Br": -0.58}, "charges_of_unlike_sites_e": {"Br1": -0.57, "Br2": -0.57, "Br3": -0.42, "Br4": -0.58, "Br5": -0.67}, "mean_basin_volumes_Å3": {"Rb": 30.4, "Bi": 22.2, "H": 3.8, "Br": 40.1}}, "structure": {"cell": {"a": 10.452, "b": 11.938, "c": 7.254, "beta": 133.65}, "sites": [["Rb", "4b", 0, 0.2487, 0], ["Bi", "2a", 0.0203, 0, 0.5215], ["H", "2a", 0.7201, 0, 0.8007], ["Br", "2a", 0.1846, 0, 0.3542], ["Br", "2a", 0.3259, 0, 0.0178], ["Br", "2a", 0.66, 0, 0.9527], ["Br", "2a", 0.7805, 0, 0.6196], ["Br", "4b", 0.0004, 0.2391, 0.502]], "relaxed_in": "r²SCAN+rVV10", "starting_structure": "a calculated one from the Alexandria database"}, "ground_state": {"method": "r²SCAN+rVV10", "program": "our DFT code", "energy_above_hull_meV_per_atom": 23, "magnetic_order": "none"}, "run_times": {"this_property": ["Our DFT code, r²SCAN+rVV10 single point with Bader charges (10 atoms, 5×5×5 k-mesh): 21 s on 16 vCPUs (Intel Xeon)."]}}